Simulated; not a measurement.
{"formula": "Ba3CaNi", "space_group": "Pm-3m", "property": "relaxed structure and formation energy", "method": {"name": "r²SCAN", "program": "dft", "known_error": "On alloys and other crystals with few anions or none in our tests, it missed measured formation enthalpies by 0.05 eV per atom and volumes by 1.5% on average. Its competing phases and elements may have used any of our builds. Put on one zero, their energies agreed within 0.13 meV per atom in nine of ten, but about one magnetic run in fifty ended in another state."}, "notes": ["A learned potential took the relaxation's first steps, and DFT finished it. No distortion of lower symmetry was looked for, except any that an order of spins or orbitals brings, so the crystal may be unstable against one.", "The hull is built from a list of measured and predicted phases of these elements, in the same method. Most of those were relaxed by a learned potential and then loosely by DFT, which in a few left the potential's cell as it was.", "In our tests the cohesive energies of 22 transition metals missed by 0.4 eV per atom on average, and a compound carries its elements' errors in proportion.", "The states at the Fermi level are averaged over about 0.1 eV.", "Our list of phases has no other structure of this formula, so none was compared."], "values": {"formation_energy_eV_per_atom": 0.06, "energy_above_hull_meV_per_atom": 105, "cohesive_energy_eV_per_atom": 2.51, "band_gap_eV": 0.0, "states_at_fermi_level_per_eV_per_atom": 0.68, "unenhanced_sommerfeld_coefficient_mJ_per_K2_per_mol_of_atoms": 1.59, "density_g_per_cm3": 3.55, "volume_Å3_per_atom": 47.81, "magnetic_order": "none", "dimensions_of_bonding": 3, "is_polar": false, "nearest_neighbours_Å": {"Ba–Ni": 3.1, "Ba–Ca": 4.39}, "neighbours": {"Ba": "2 Ni at 3.10 Å (180° apart), 8 Ba at 4.39 Å and 4 Ca at 4.39 Å", "Ca": "12 Ba at 4.39 Å [cuboctahedron]", "Ni": "6 Ba at 3.10 Å [octahedron]"}, "lowest_mixture_of_other_formulas": [{"formula": "Ba", "share_of_atoms": 0.6}, {"formula": "CaNi", "space_group": "R-3m", "share_of_atoms": 0.4, "formation_energy_eV_per_atom": -0.114, "structure_is_from": "Alexandria"}], "energy_above_that_mixture_meV_per_atom": 105}, "structure": {"cell": {"a": 6.206}, "sites": [["Ba", "3c", 0, 0.5, 0.5], ["Ca", "1a", 0, 0, 0], ["Ni", "1b", 0.5, 0.5, 0.5]], "relaxed_in": "r²SCAN", "before_relaxation": {"source": "a calculated one from the Alexandria database", "space_group": "Pm-3m", "cell": {"a": 6.216}, "sites": [["Ba", "3c", 0, 0.5, 0.5], ["Ca", "1a", 0, 0, 0], ["Ni", "1b", 0.5, 0.5, 0.5]]}}, "notes_on_the_results": {"notes": ["The formation energy is relative to bcc Ba, fcc Ca and ferromagnetic fcc Ni.", "No lower state came from starting with parallel or opposed spins."]}, "run_times": {"relaxation_and_ground_state": ["The learned potential PET-OMat, first guess at the structure, which DFT may not use (5 atoms): 9 s on 4 vCPUs (AMD EPYC).", "r²SCAN single point, 7 runs: from 7 s (5 atoms, 54 k-points, spin-polarised) to 18 s (10 atoms, 64 k-points, spin-polarised, light settings) on 4 vCPUs, summing to 71 s.", "r²SCAN relaxation, 2 runs (5 atoms): 8 s (500 k-points, 2 steps) and 14 s (256 k-points, 4 steps) on 4 vCPUs.", "r²SCAN single point with band energies (5 atoms, 256 k-points, bands at 44 k-points): 10 s on 4 vCPUs (AMD EPYC).", "Together these used 7.5 vCPU-minutes."]}}